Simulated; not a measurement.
{"formula": "Zr3Au4Ge4", "space_group": "Pm", "property": "orbital make-up of the electronic states", "method": {"name": "r²SCAN, with Löwdin's projections of the states", "program": "our DFT code", "known_error": "In our tests on 61 crystals, our DFT code and VASP agreed within 0.05 eV on a centre and 1 point on a share nine times in ten, but another choice of orbitals often changes a share by 10 to 60% of itself, and typically moves a centre by 0.1 eV, or by 0.3 for an early metal's d and 0.7 for a metal's p."}, "notes": ["Our DFT code projects the states on free atoms' orbitals, made orthogonal by Löwdin's method, and our own script averages over energy, so counts and shares are approximate.", "A shell's centre is the mean energy of the middle 80% of its filled states, over all its element's atoms, and its marks are the means around their 10% and 90% points. Its count includes its share of the bonds, so a formally empty shell has one too.", "Energies are from the Fermi level, and states are counted down to −12 eV, or −17 for Zr 4d, Ge 4s and Ge 4p. A shell may have gaps between its marks, so its centre is a mean and needn't be a level. Weight in a distant band can pull a mark far out, and the centre too.", "Densities of states are of both spins, and are converged to about 5%, except beside narrow peaks and in dips. Those at the Fermi level are averaged over about 0.1 eV, so beside a steep edge they take in its tail.", "The rest of the states lies in shells that aren't named, such as most elements' outer s, or in no orbital, as between the atoms. Most metals' empty p shells aren't projected on, so their neighbours' counts and shares take in part of that weight.", "These states are calculated without spin–orbit coupling, which would split Au 5d."], "values": {"filled_shells": {"Zr 4d": {"electrons_per_atom": 3.1, "centre_eV": -2.61, "lower_mark_eV": -7.3, "upper_mark_eV": -0.7}, "Au 5d": {"electrons_per_atom": 9.5, "centre_eV": -5.56, "lower_mark_eV": -6.8, "upper_mark_eV": -3.7}, "Ge 4s": {"electrons_per_atom": 1.5, "centre_eV": -9.23, "lower_mark_eV": -10.8, "upper_mark_eV": -3.6}, "Ge 4p": {"electrons_per_atom": 3.1, "centre_eV": -3.52, "lower_mark_eV": -6.9, "upper_mark_eV": -1.0}}, "states_at_the_fermi_level_per_eV_per_atom": 0.18, "mean_states_per_eV_per_atom_in_ranges_from_the_fermi_level": {"−1.5 to 0 eV": 0.45, "−0.3 to 0 eV": 0.15, "0 to 0.3 eV": 0.44, "0 to 1.5 eV": 0.51}, "shares_at_the_fermi_level_percent": {"Zr 4d": 61, "Ge 4p": 19, "Au 5d": 10, "Ge 4s": 2, "the rest": 8}, "states_at_the_fermi_level_per_eV_per_atom_of_its_element": {"Zr 4d": 0.41, "Au 5d": 0.052, "Ge 4s": 0.008, "Ge 4p": 0.097}}, "structure": {"cell": {"a": 6.666, "b": 4.04, "c": 7.884, "beta": 89.76}, "sites": [["Zr", "1a", 0, 0, 0], ["Zr", "1a", 0.4936, 0, 0.1264], ["Zr", "1b", 0.5619, 0.5, 0.497], ["Au", "1a", 0.3851, 0, 0.7455], ["Au", "1a", 0.8757, 0, 0.3828], ["Au", "1b", 0.1791, 0.5, 0.2615], ["Au", "1b", 0.6753, 0.5, 0.862], ["Ge", "1a", 0.2806, 0, 0.4387], ["Ge", "1a", 0.824, 0, 0.6951], ["Ge", "1b", 0.2693, 0.5, 0.9338], ["Ge", "1b", 0.7753, 0.5, 0.1804]], "relaxed_in": "r²SCAN", "starting_structure": "a calculated one from the Open Quantum Materials Database"}, "ground_state": {"method": "r²SCAN", "program": "our DFT code", "energy_above_hull_meV_per_atom": 75, "magnetic_order": "none"}, "notes_on_the_results": {"notes": ["Within 1.5 eV of the Fermi level the density of states, per eV and atom and averaged over about 0.1 eV, is highest (0.74) at −1.20 eV. It stays above half of that from −2.98 to −0.53 eV, which reaches beyond those 1.5 eV. Within 1.5 eV of the Fermi level it is lowest (0.14) at −0.10 eV."]}, "run_times": {"this_property": ["Our DFT code, r²SCAN single point with density of states (11 atoms, 270 k-points, 1,440-point k-mesh for the density of states): 1.9 min on 16 vCPUs (Intel Xeon)."]}}